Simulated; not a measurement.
{"formula": "Li2NpCl6", "space_group": "P4_2/mnm", "property": "Bader charges", "method": {"name": "r²SCAN+U (U = 1 eV on Np), with Bader's analysis of the density", "program": "our DFT code", "known_error": "In our tests on over 100 crystals, our DFT code's and VASP's mean charges of an element differed by 0.01 e in the median, and by about 0.3 e at most, in perchlorates, where our DFT code's match a calculation with all the electrons."}, "notes": ["A Bader charge is not an oxidation state: in a salt it's usually smaller, and in an alloy it also counts how the atoms share the space.", "Our own script averages the atoms' charges, and gives any maximum of the density on a bond between two like atoms of a non-metal or metalloid to those atoms.", "The values leave out spin–orbit coupling.", "The remaining notes are on the crystal's structure and ground state.", "The ground state's moments on neptunium are the spins alone, without the orbital moments that spin–orbit coupling brings. The real moments on neptunium, and their order, may be quite different, or they may vanish.", "r²SCAN+U can choose the wrong magnetic order, or give one to a crystal that really has none."], "caution": "The crystal's structure or ground state is in some doubt; see the notes after the results.", "structure": {"cell": {"a": 6.169, "c": 11.502}, "sites": [["Li", "4e", 0, 0, 0.3336], ["Np", "2a", 0, 0, 0], ["Cl", "4f", 0.3017, 0.3017, 0], ["Cl", "8j", 0.2997, 0.2997, 0.331]], "relaxed_in": "r²SCAN+U (U = 1 eV on Np)", "starting_structure": "a calculated one from the Alexandria database"}, "values": {"mean_charges_e": {"Li": 0.92, "Np": 2.38, "Cl": -0.7}, "mean_basin_volumes_Å3": {"Li": 3.8, "Np": 18.4, "Cl": 32.1}}, "ground_state": {"method": "r²SCAN+U", "program": "our DFT code", "energy_above_hull_meV_per_atom": 0, "magnetic_order": "antiferromagnetic", "kind_of_order_is_decided_in_this_method": false}, "notes_on_the_results": {"notes": ["The remaining notes are on the crystal's structure and ground state.", "The magnetic order is undecided, since the lowest states are too close to rank with confidence.", "The gap depends on the order: in r²SCAN+U and on the same k-points, another state, with a net moment of 3.0 μB per formula unit, has a gap that is 0.07 eV narrower."]}, "run_times": {"this_property": ["Our DFT code, r²SCAN+U single point with Bader charges (36 atoms, 64 k-points, spin-polarised): 2.5 min on 16 vCPUs (Intel Xeon)."]}}